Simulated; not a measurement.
{"formula": "Cu2Ga2Se3S", "space_group": "C2", "property": "spin–orbit splittings at the band edges", "method": {"name": "r²SCAN with spin–orbit coupling", "program": "dft", "known_error": "In our tests on 11 semiconductors with no atom heavier than tellurium, r²SCAN's split-off energies were typically 5% under the measured ones (in Carrier and Wei, arXiv:cond-mat/0403409), while its gaps are usually too narrow, and its spin splittings have had only one test against measurement (Sakano et al., arXiv:1205.3005)."}, "notes": ["The bands, and so the gap, were made self-consistent with spin–orbit coupling, with no atom moved.", "The remaining notes are on the crystal's structure and ground state.", "r²SCAN puts Cu's and Ag's filled d levels too high, so such a compound's gap is typically 0.6 to 1.1 eV too narrow, and can close."], "caution": "Some of these results are doubtful; see the notes after them.", "values": {"r²SCAN_gap_without_the_coupling_eV": 0.73, "r²SCAN_gap_with_the_coupling_eV": 0.72, "valence_top_at": "Γ", "conduction_bottom_at": "Γ", "valence_split_off_energy_eV": 0.096, "valence_spin_splitting_meV": 4, "valence_spin_splitting_coefficient_α_eV_Å": 0.27, "conduction_spin_splitting_meV": 1, "conduction_spin_splitting_coefficient_α_eV_Å": 0.23}, "measured": ["Measured on CuGaS0.5Se1.5 (alloy, I-42d): band gap 1.87 eV (experimental value quoted from Samanta).", "Measured on CuGaS0.5Se1.5 (alloy, I-42d): optical gap 1.67 eV (absorption)."], "structure": {"cell": {"a": 12.236, "b": 5.542, "c": 5.526, "beta": 116.52}, "sites": [["Cu", "4c", 0.1178, 0, 0.8518], ["Ga", "4c", 0.1232, 0.4804, 0.3787], ["Se", "2a", 0, 0.7396, 0], ["Se", "4c", 0.2502, 0.735, 0.7567], ["S", "2b", 0, 0.241, 0.5]], "relaxed_in": "r²SCAN", "starting_structure": "a calculated one from the Open Quantum Materials Database"}, "ground_state": {"method": "r²SCAN", "program": "dft", "energy_above_hull_meV_per_atom": 4, "magnetic_order": "none"}, "notes_on_the_results": {"notes": ["r²SCAN's gap with the coupling, 0.72 eV, is well under HSE06's with spin–orbit coupling, 1.53, which can make the spin splittings many times too large.", "Without the coupling, the valence edge at Γ has three levels within 158 meV. With it, the second pair of levels there lies 111 meV lower than the first, and the third 196 meV lower. That fits one threefold level which the crystal field has split, with a split-off energy of 96 meV, though the levels' orbitals weren't examined.", "Without the coupling, the conduction edge isn't a threefold level that lies clear of the other bands, so it gets no split-off energy.", "Spins at the valence edge: the band's two branches lie 3.7 meV apart. The edge lies 0.009 Å⁻¹ from Γ, where time reversal makes them meet, and under 1 meV higher than the band there. Near Γ they part by 2αk, with a linear coefficient α of 0.27 eV Å roughly along [1 0 3], 0.11 along [0 1 0], and next to nothing at right angles to both. The spins mix Rashba's pattern with a radial one. Their component along any one axis makes up at most 83% of their squared length, with each direction of k weighted by its splitting squared.", "Spins at the conduction edge: the band's two branches lie 1.4 meV apart. The edge lies 0.003 Å⁻¹ from Γ, where time reversal makes them meet, and under 1 meV lower than the band there. Near Γ they part by 2αk, with a linear coefficient α of 0.23 eV Å roughly along [1 0 2], 0.14 along [1 0 −2], and 0.06 at right angles to both. The spins circle round the point at right angles to k, in Rashba's pattern. Their component along any one axis makes up at most 69% of their squared length, with each direction of k weighted by its splitting squared."]}, "run_times": {"this_property": ["r²SCAN+SOC single point with band energies (8 atoms, 96 k-points, with a search for the band edges): 72 s on 16 vCPUs (AMD EPYC)."]}}